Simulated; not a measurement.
{"formula": "Hf3GeO8", "space_group": "I-42m", "property": "quasiparticle band gap", "method": {"name": "G₀W₀ from r²SCAN, without phonons or spin–orbit coupling, but for the values that name the coupling", "program": "dft", "known_error": "In our tests on 47 oxides of early transition metals, G₀W₀ from r²SCAN was nearly always too wide: by 0.3 eV on average against ten band gaps, and by 1.2 against 37 edges of absorption. With Ti, V or Cr that is probably partly because our basis is incomplete."}, "notes": ["For the gap with spin–orbit coupling, each band edge is moved as the coupling moves it in r²SCAN.", "Excitons absorb light below this gap: by some tens of meV in a covalent semiconductor, by up to several tenths of an eV in an oxide, and by 1 to 4 eV where molecular ions or separate groups, such as NO₂⁻ or VO₄³⁻, hold them.", "The DFT code gives the quasiparticle levels, and our own scripts extrapolate them in plane waves and k-points and interpolate them onto a denser mesh of k-points.", "Coordinates of k are in the reciprocal axes of the conventional cell."], "structure": {"cell": {"a": 4.984, "c": 10.442}, "sites": [["Hf", "2a", 0, 0, 0], ["Hf", "4d", 0, 0.5, 0.25], ["Ge", "2b", 0, 0, 0.5], ["O", "8i", 0.1966, 0.1966, 0.1599], ["O", "8i", 0.2148, 0.2148, 0.4113]], "relaxed_in": "r²SCAN", "starting_structure": "a calculated one from the Materials Project"}, "values": {"band_gap_eV": 6.92, "gap_type": "indirect", "valence_top_at": "zone-boundary point k = (0, 0, 1)", "conduction_bottom_at": "zone-boundary point k = (0.5, 0.5, 0)", "least_direct_gap_eV": 7.13, "least_direct_gap_at": "near k = (0.53, 0, 0)", "numerical_error_eV": 0.09, "quasiparticle_weight_at_valence_top": 0.78, "quasiparticle_weight_at_conduction_bottom": 0.83, "gap_between_the_same_states_in_r²SCAN_eV": 5.22, "gap_between_the_same_states_with_bare_exchange_eV": 15.7, "band_gap_with_spin_orbit_eV": 6.9, "least_direct_gap_with_spin_orbit_eV": 7.04}, "ground_state": {"method": "r²SCAN", "program": "dft", "energy_above_hull_meV_per_atom": 12, "band_gap_eV": 5.22, "band_gap_with_spin_orbit_eV": 5.18, "magnetic_order": "none"}, "notes_on_the_results": {"notes": ["On 32 k-points, with the screening and the empty bands cut off at 100 eV, G₀W₀'s gap is an unconverged 6.49 eV. Extrapolating the mesh, from 16 and 32 points, changes that by 0.00 eV. Extrapolating the basis, by runs with harder PAW files and cutoffs of up to 260 eV on a coarser mesh, and by a remainder that is fitted to higher cutoffs in small cells, changes it by +0.43 eV. The numerical error is about ±0.09 eV, mostly from the basis."]}, "run_times": {"this_property": ["G₀W₀@r²SCAN quasiparticle energies with their ground state, 5 runs (12 atoms): from 18 s (16 k-points, 364 bands, 100 eV screening cutoff) to 1.8 min (16 k-points, 694 bands, 165 eV screening cutoff) on 4 vCPUs (Intel Xeon), summing to 4.1 min.", "G₀W₀@r²SCAN quasiparticle energies with their ground state (12 atoms, 16 k-points, 1,305 bands, 260 eV screening cutoff): 2.6 min on 16 vCPUs (Intel Xeon).", "r²SCAN single point with band energies, 2 runs (12 atoms, 75 k-points): 7 s (bands at 2 k-points) and 11 s (bands at 6 k-points) on 4 vCPUs.", "r²SCAN+SOC single point with band energies (12 atoms, 75 k-points, with a search for the band edges over many further k-points): 13 s on 16 vCPUs (AMD EPYC).", "Together these used 62 vCPU-minutes."]}}